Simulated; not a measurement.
{"formula": "Ca2RhTaO6", "space_group": "P2_1/c", "property": "elastic stiffness", "method": {"name": "r²SCAN, from the stresses under strains of about 1% with the atoms relaxed, at 0 K", "program": "dft", "known_error": "In our tests of r²SCAN on semiconductors and insulators without moments, the bulk modulus was typically 6% from the measured one (167 crystals), and the shear modulus 4%, mostly too high (57)."}, "notes": ["The constants are the independent ones, in Voigt's notation, with x along a and y in the plane of a and b.", "The first three moduli are a polycrystal's, as Hill's means of Reuss's and Voigt's bounds, and they give the sound speeds and the Debye temperature. The hydrostatic bulk modulus is a single crystal's, in the limit of zero pressure. The minimum conductivity is Cahill's estimate of what vibrations alone would carry in the same solid fully disordered, at high temperature, and isn't the crystal's.", "An elastically stable crystal can still have unstable vibrations.", "The values leave out spin–orbit coupling.", "The remaining notes are on the crystal's structure and ground state.", "In our tests on compounds of Rh, Ir, Pd, Pt or Au with oxygen or a halogen, the gap in r²SCAN was typically 30 to 50% narrower than HSE06's, which may itself be too wide."], "structure": {"cell": {"a": 5.423, "b": 5.577, "c": 9.406, "beta": 124.59}, "sites": [["Ca", "4e", 0.2341, 0.0529, 0.7475], ["Rh", "2a", 0, 0, 0], ["Ta", "2d", 0.5, 0, 0.5], ["O", "4e", 0.1602, 0.1994, 0.4549], ["O", "4e", 0.2525, 0.7098, 0.45], ["O", "4e", 0.3466, 0.0283, 0.2535]], "relaxed_in": "r²SCAN", "starting_structure": "a calculated one from the Alexandria database"}, "values": {"bulk_modulus_GPa": 188, "shear_modulus_GPa": 90.7, "young_modulus_GPa": 234, "poisson_ratio": 0.29, "elastically_stable": true, "elastic_constants_GPa": {"C11": 283, "C12": 173, "C13": 97.5, "C22": 309, "C23": 97.4, "C33": 366, "C44": 85.4, "C55": 68.2, "C66": 131, "C15": -4.0, "C25": -9.9, "C35": 25.3, "C46": -5.8}, "density_g_per_cm3": 6.52, "hydrostatic_bulk_modulus_GPa": 188, "bulk_modulus_bounds_GPa": [188, 188], "shear_modulus_bounds_GPa": [85.1, 96.2], "universal_anisotropy_index": 0.65, "bulk_over_shear_modulus": 2.07, "young_moduli_along_x_y_z_GPa": [181, 197, 313], "linear_compressibilities_along_x_y_z_per_TPa": [1.95, 1.56, 1.82], "longitudinal_sound_speed_km_per_s": 6.88, "transverse_sound_speed_km_per_s": 3.73, "mean_sound_speed_km_per_s": 4.16, "debye_temperature_K": 545, "minimum_lattice_thermal_conductivity_W_per_m_K": 1.5}, "ground_state": {"method": "r²SCAN", "program": "dft", "energy_above_hull_meV_per_atom": 2, "magnetic_order": "none"}, "run_times": {"this_property": ["r²SCAN relaxation in a fixed cell for the elastic constants, 9 runs (20 atoms, 90 k-points): from 9 s (1 step) to 25 s (4 steps) on 16 vCPUs (AMD EPYC), summing to 2.8 min."]}}